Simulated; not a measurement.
{"formula": "HfTa5Mn6", "space_group": "Cmmm", "property": "relaxed structure and formation energy", "method": {"name": "r²SCAN", "program": "our DFT code", "known_error": "On alloys and other crystals with few anions or none in our tests, it missed measured formation enthalpies by 0.05 eV per atom and volumes by 1.5% on average. Its competing phases and elements may have used any of our builds. Put on one zero, their energies agreed within 0.13 meV per atom in nine of ten, but about one magnetic run in fifty ended in another state."}, "notes": ["A learned potential took the relaxation's first steps, and DFT finished it. No distortion of lower symmetry was looked for, except any that an order of spins or orbitals brings, so the crystal may be unstable against one.", "The values with spin–orbit coupling rest on a further run, with no atom moved. All the others leave it out. In our tests on six compounds, our DFT code and VASP differed by 0.01 eV per atom on average in the coupling's effect on the formation energy.", "The hull is built from a list of measured and predicted phases of these elements, in the same method. Most of those were relaxed by a learned potential and then loosely by DFT, which in a few left the potential's cell as it was.", "In our tests the cohesive energies of 22 transition metals missed by 0.4 eV per atom on average, and a compound carries its elements' errors in proportion.", "The states at the Fermi level are averaged over about 0.1 eV.", "A label such as Ta1 counts that element's sites, in the structure's order.", "The formation energy is relative to hcp Hf, bcc Ta and antiferromagnetic δ-Mn (lower in r²SCAN than its usual form).", "Our list of phases has no other structure of this formula, so none was compared."], "structure": {"cell": {"a": 4.323, "b": 12.968, "c": 6.122}, "sites": [["Hf", "2a", 0, 0, 0], ["Ta", "2d", 0, 0, 0.5], ["Ta", "4i", 0, 0.3325, 0], ["Ta", "4j", 0, 0.3333, 0.5], ["Mn", "4l", 0, 0.5, 0.255], ["Mn", "8n", 0, 0.1689, 0.2525]], "relaxed_in": "r²SCAN", "before_relaxation": {"source": "a guess, made by putting other elements into another crystal's structure, and relaxing or resizing it with learned potentials", "space_group": "Cmmm", "cell": {"a": 4.319, "b": 12.948, "c": 6.106}, "sites": [["Hf", "2a", 0, 0, 0], ["Ta", "2d", 0, 0, 0.5], ["Ta", "4i", 0, 0.3325, 0], ["Ta", "4j", 0, 0.3333, 0.5], ["Mn", "4l", 0, 0.5, 0.2545], ["Mn", "8n", 0, 0.1688, 0.2525]]}}, "values": {"formation_energy_eV_per_atom": -0.105, "energy_above_hull_meV_per_atom": 31, "cohesive_energy_eV_per_atom": 5.56, "band_gap_eV": 0.0, "states_at_fermi_level_per_eV_per_atom": 0.37, "unenhanced_sommerfeld_coefficient_mJ_per_K2_per_mol_of_atoms": 0.88, "density_g_per_cm3": 13.67, "volume_Å3_per_atom": 14.3, "magnetic_order": "none", "formation_energy_with_spin_orbit_eV_per_atom": -0.115, "band_gap_with_spin_orbit_eV": 0.0, "states_at_fermi_level_with_spin_orbit_per_eV_per_atom": 0.3, "dimensions_of_bonding": 3, "is_polar": false, "nearest_neighbours_Å": {"Ta–Mn": 2.62, "Hf–Mn": 2.67}, "neighbours": {"Hf": "8 Mn (4 at 2.67 and 4 at 2.68 Å) and 6 Ta at 3.06 Å", "Ta1": "8 Mn (4 at 2.63 and 4 at 2.66 Å), 4 Ta at 3.06 Å and 2 Hf at 3.06 Å", "Ta2": "8 Mn (2 at 2.63, 4 at 2.66 and 2 at 2.68 Å), 4 Ta (2 at 3.04 and 2 at 3.06 Å) and 2 Hf at 3.06 Å", "Ta3": "8 Mn (2 at 2.62, 2 at 2.63 and 4 at 2.64 Å) and 6 Ta at 3.06 Å", "Mn1": "6 Ta (4 at 2.63 and 2 at 2.68 Å), 2 Hf at 2.67 Å and 6 Mn (1 at 3.00, 4 at 3.08 and 1 at 3.12 Å)", "Mn2": "7 Ta at 2.62 to 2.66 Å, 1 Hf at 2.68 Å and 6 Mn at 3.02 to 3.09 Å"}, "lowest_mixture_of_other_formulas": [{"formula": "TaMn", "space_group": "Pm-3m", "share_of_atoms": 0.667, "formation_energy_eV_per_atom": -0.131, "structure_is_by_analogy": true}, {"formula": "HfMn2", "space_group": "P6_3/mmc", "share_of_atoms": 0.25, "formation_energy_eV_per_atom": -0.192, "structure_is_from": "the Materials Project"}, {"formula": "Ta", "space_group": "P-42_1m", "share_of_atoms": 0.083, "formation_energy_eV_per_atom": -0.01, "lies_below_the_elements_reference": true, "structure_is_from": "the Materials Project"}], "energy_above_that_mixture_meV_per_atom": 31}, "notes_on_the_results": {"notes": ["The relaxed crystal is itself among the listed phases, one built by analogy with a form of TiTa₅Mn₆.", "No lower state came from starting with parallel or opposed spins."]}, "run_times": {"relaxation_and_ground_state": ["The learned potential PET-OMat, first guess at the structure, which DFT may not use (12 atoms): 10 s on 4 vCPUs (AMD EPYC).", "Our DFT code, r²SCAN single point, 4 runs (12 atoms): from 16 s (270 k-points, light settings) to 18 s (324 k-points, light settings) on 4 vCPUs (AMD EPYC), summing to 68 s.", "Our DFT code, r²SCAN single point, 15 runs: from 11 s (12 atoms, 540 k-points) to 39 s (24 atoms, 162 k-points, spin-polarised, light settings) on 16 vCPUs (AMD EPYC), summing to 5.4 min.", "Our DFT code, r²SCAN relaxation (12 atoms, 216 k-points, 4 steps): 12 s on 16 vCPUs (AMD EPYC).", "Our DFT code, r²SCAN single point (12 atoms, 216 k-points, spin-polarised, light settings): 31 s on 16 vCPUs (AMD EPYC).", "Our DFT code, r²SCAN single point with band energies (12 atoms, 270 k-points, bands at 238 k-points): 16 s on 16 vCPUs (AMD EPYC).", "Our DFT code, r²SCAN single point with density of states (12 atoms, 144 k-points, 1,152-point k-mesh for the density of states): 14 s on 16 vCPUs (AMD EPYC).", "Our DFT code, r²SCAN+SOC single point with density of states (12 atoms, 144 k-points, 1,152-point k-mesh for the density of states): 39 s on 16 vCPUs (AMD EPYC).", "Together these used 2.0 vCPU-hours."]}}